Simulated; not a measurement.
{"formula": "LuBi(BO3)2", "space_group": "R-3", "property": "point defect", "of": {"defect": "Bi on Lu's site"}, "method": {"name": "HSE06 supercell at one k-point, with the atoms held where r²SCAN left them after a search in PBEsol, and corrected for its size", "program": "VASP 6.6.1, with our DFT code for the band gap and the permittivities, and pydefect 0.10.1 for the correction"}, "notes": ["Charges from +2 to −4 were calculated, in a supercell of 60 atoms whose images lie 9.5 Å apart. There, at one mean-value k-point, away from Γ, VASP relaxed 25 defect structures with PBEsol, and then, with r²SCAN, the best at each charge that the defect held. A relaxation stops, often at its first step in the second functional, once it is predicted to gain under 4 meV more in the first or 8 meV in the second, and that gain is counted. One that runs out of steps may have up to 50 meV left. The size correction (after Kumagai and Oba) uses a static permittivity of 17.0 to 19.6 by axis.", "Only the nearest neighbours are listed, so longer bonds may be left out.", "In such a compound of Bi, HSE06's gap may be too wide as well as too narrow, and the levels' depths err with it.", "The remaining notes are on the crystal's structure and ground state.", "With spin–orbit coupling a gap in r²SCAN is usually too narrow, so it needn't be nearer the real one than the gap without."], "caution": "Some of these results are doubtful; see the notes after them.", "structure": {"cell": {"a": 5.025, "c": 16.617}, "sites": [["Lu", "3a", 0, 0, 0], ["Bi", "3b", 0, 0, 0.5], ["B", "6c", 0, 0, 0.2528], ["O", "18f", 0.0215, 0.2844, 0.7473]], "relaxed_in": "r²SCAN", "starting_structure": "a calculated one, made by putting other elements into a structure from the Materials Project or the Crystallography Open Database and relaxing it with the learned potential PET-OMat"}, "values": {"host_band_gap_eV": 5.25, "stable_charges": null, "transition_levels": [{"charges": "+2/0", "above_valence_band_eV": null, "below_conduction_band_eV": null}, {"charges": "0/-4", "above_valence_band_eV": 3.87, "below_conduction_band_eV": 1.38}]}, "ground_state": {"method": "r²SCAN", "program": "our DFT code", "energy_above_hull_meV_per_atom": 11, "magnetic_order": "none"}, "notes_on_the_results": {"notes": ["VASP then ran HSE06 on seven of the defect's structures and on the perfect cell, with the atoms held. Those are the states that were stable in r²SCAN or might become so, and the hybrid hasn't tested any other charge. The valence-band top is the perfect cell's highest level, moved by r²SCAN's step from its k-point to the true top, and the gap of 5.2 eV is HSE06's by our DFT code. These values leave out spin–orbit coupling, which narrows the ground state's gap by 0.92 eV.", "The study in r²SCAN has these doubts. At a charge of +2, but for the move of the valence-band top to HSE06's, holes are bound hardly more deeply than in the perfect crystal, if at all, and may lie on the host. So that charge isn't counted. Whether a charge more positive than 0 is stable isn't known, since that turns on an energy that this method can't give. The hybrid ran only on its structures, so a level beside a charge of +2 isn't settled here either.", "As the Fermi level rises through the gap, the defect's charge seems to go from +2 to 0, then −4. (+2/0) isn't settled, and came out 0.74 eV above the valence-band top and 4.50 eV below the conduction-band bottom. It takes more than one electron at once (negative U), and there the charge +1 lies 0.15 eV higher. (0/−4) lies 3.87 eV above the valence-band top and 1.38 eV below the conduction-band bottom. It takes more than one electron at once (negative U), and there the charge −1 lies 0.75 eV higher, −2 lies 0.14 eV higher and −3 lies 0.28 eV higher.", "Counting from the valence-band top, the study from r²SCAN's energies, in the same gap, has (+2/0) at 0.86 eV; (0/−4) at 3.84 eV. Not all of that study's levels are settled.", "At a charge of +2, it has 6 O at 2.13 to 2.16 Å, where Lu had 6 O at 2.22 Å. At a charge of 0, it has 6 O at 2.33 to 2.36 Å, where Lu had 6 O at 2.22 Å. At a charge of −4, it has 2 O at 2.39 Å, where Lu had 6 O at 2.22 Å (of which 4 O are now 2.95 to 3.33 Å away), and lies 1.0 Å off the site, and one O atom has moved 1.8 Å off its site.", "At a charge of −4 at least one starting structure didn't settle, or rearranged the whole cell, and is left out.", "The remaining notes are on the crystal's structure and ground state.", "Without spin–orbit coupling, a wide gap in r²SCAN of an oxide of Bi is typically within about 10% of the measured edge of absorption."], "on_the_method": {"known_error": "This sort of defect wasn't checked systematically, but donors' levels deeper than 0.1 eV were 0.3 eV from measured ones on average, and anion vacancies' 0.5 eV."}}, "run_times": {"this_property": ["Our DFT code, r²SCAN single point (10 atoms, 81 k-points): 4 s on 4 vCPUs (Intel Xeon).", "Our DFT code, HSE06 single point with band energies (10 atoms, 50 k-points, bands at 2 k-points): 34 s on 16 vCPUs (Intel Xeon).", "Our DFT code, r²SCAN single point with band energies (10 atoms, 196 k-points, bands at 4 k-points): 22 s on 4 vCPUs (Intel Xeon).", "Our DFT code, r²SCAN DFPT Γ-point phonons, permittivity and Born charges with their ground state (10 atoms, 81 k-points, further k-points of its own for the field's response): 17 s on 16 vCPUs (Intel Xeon).", "pydefect, finite-size charge corrections, 33 runs: 2 to 3 s each on 4 vCPUs, summing to 80 s.", "Its runs, timed or not, include those on the perfect crystal, and the semilocal search for the defect's structures."]}}